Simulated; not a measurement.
{"formula": "KInPu2Cl8", "space_group": "P2/m", "property": "magnetic ground state among collinear orders", "method": {"name": "r²SCAN+U (U = 1 eV on Pu)", "program": "dft", "known_error": "Our tests don't give its error for the magnetic order of a compound of Np or Pu, and it can choose the wrong order, or give one to a crystal that really has none."}, "notes": ["The moments are spins alone, and a site's is that within a sphere whose radius is about 0.4 of its atom's shortest bond.", "The values with spin–orbit coupling rest on a further run, with no atom moved and the spins started along c. All the others leave it out. A small change in an actinide's spin doesn't show that the coupling matters little.", "The moments on plutonium are the spins alone, without the orbital moment, which opposes the spin and is usually as large or larger. The real moments on plutonium, and their order, may be quite different, or they may vanish. With five 5f electrons plutonium's real moment is about 1 μB at most, and with six it is zero, so a larger spin here doesn't mean a larger real moment."], "caution": "Some of these results are doubtful; see the notes after them.", "structure": {"cell": {"a": 7.15, "b": 8.7, "c": 6.526, "beta": 93.82}, "sites": [["K", "1a", 0, 0, 0], ["In", "1b", 0, 0.5, 0], ["Pu", "2l", 0.5, 0.2497, 0.5], ["Cl", "2m", 0.2929, 0, 0.6335], ["Cl", "2n", 0.2926, 0.5, 0.629], ["Cl", "4o", 0.2784, 0.2483, 0.1543]], "relaxed_in": "r²SCAN+U (U = 1 eV on Pu)", "starting_structure": "a calculated one from the Alexandria database"}, "values": {"magnetic_order": "antiferromagnetic", "kind_of_order_is_decided_in_this_method": true, "net_moment_μB_per_formula_unit": 0.0, "site_moments_μB": {"Pu": [4.7, -4.7]}, "with_spin_orbit": {"sizes_of_spin_moments_μB": {"Pu": 4.53}}, "without_it_on_the_same_k_points": {"sizes_of_spin_moments_μB": {"Pu": 4.7}}, "list_of_orders": [{"order": "spins opposed in all of the Pu–Pu pairs at 4.35 Å, all at 6.53 Å and all at 7.15 Å", "energy_meV_per_magnetic_atom": -0.8}, {"order": "spins opposed in all of the Pu–Pu pairs at 4.35 Å, all at 6.53 Å and none at 7.15 Å", "energy_meV_per_magnetic_atom": -0.8}, {"order": "the ground state's order (spins opposed in all of the Pu–Pu pairs at 4.35 Å, none at 6.53 Å and none at 7.15 Å)", "energy_meV_per_magnetic_atom": -0.7}, {"order": "spins opposed in all of the Pu–Pu pairs at 4.35 Å, none at 6.53 Å and all at 7.15 Å", "energy_meV_per_magnetic_atom": -0.7}, {"order": "parallel spins", "energy_meV_per_magnetic_atom": 0}]}, "ground_state": {"method": "r²SCAN+U", "program": "dft", "energy_above_hull_meV_per_atom": 69}, "notes_on_the_results": {"notes": ["By their coarse meshes of k-points, the list's energies can be several meV off.", "The lowest orders that were compared lie within 1 meV per magnetic atom of each other, so in this method the crystal would order only below about 10 K, if at all, unless other pairs of spins couple more strongly.", "Spins are opposed in all of the Pu–Pu pairs at 4.35 Å. The spins form alternating (010) layers, 4.4 Å apart.", "This is the lowest state found from 21 collinear starts. The list's distances and energies, per Pu, are from rougher runs with fewer k-points, on the structure relaxed from parallel spins. With the full k-points, and relaxed only where that promised a gain, this state lies 0.7 meV per Pu below parallel spins. Relaxing this order promised next to no gain, so its structure is the one to which the parallel start relaxed. The order that is lowest in the list has no final run to set against this one, so the pattern of the opposed spins is in doubt. The list leaves out further states, from −0.4 up.", "The electrons with a U may settle in several states, and this is the lowest that a search found in this cell."]}}